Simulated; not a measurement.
{"series": "Guests put into the same voids of amorphous Ta₂N, in which only the guest changes", "guest": "Hf", "host": "amorphous Ta₂N", "what": "One extra Hf atom, put in turn into each cell's roomiest void and the roomiest that lies 4.5 Å or more from that, and the lowest way that was found out of the place in which it comes to rest. That can be the site of a host atom, which it has pushed away. These are single hops, often uphill or with neighbours moving too, and not a path across the film.", "method": "Plane-wave PAW DFT in our DFT code, in neutral cells at the host's own lattice, with a Gaussian smearing of 0.1 eV and no vibrational terms. r²SCAN relaxed the atoms to about 0.025 eV/Å, and ran climbing-image elastic bands to 0.06, at the one k-point (¼, ¼, ¼) and without the program's default test that a top has only one unstable direction. Its energies are single points with a search for lower electronic states, on a shifted 2×2×2 mesh, with a smooth cutoff centred on 510 eV, and are extrapolated to no smearing. PBEsol and RPBE have the same structures, scaled to the host's volume in that functional, with no relaxation or search of their own, so a very low barrier can come out negative. They start from r²SCAN's state, or for a foreign guest from V to Ni afresh, with a moment on it.", "search": "The learned potential PET-MAD-S 1.6 let the guest fall, up to six times, to any lower state that it found within 2 Å or behind a barrier under 0.3 eV. It then pulled it in up to 16 directions until it rested in a well 2 Å or more away, and relaxed up to six of those paths. r²SCAN ran up to four of the lowest. From r²SCAN's start, another learned potential then made bands to up to 32 points around the guest, and r²SCAN ran up to three of the lowest. Where r²SCAN met a lower start, both searches proposed again from there, for up to six rounds in all. r²SCAN's lowest band from the last start that moves the guest 1.8 Å or more is given, with any that ends in a well preferred. In 1 of the voids a like guest's result pointed to a much lower path or site, so its path, or its whole structure with this guest in its place, was tried too, with more rounds from any lower start. ", "definitions": "The solution energy is the cell's with the guest, less the host's and that of an atom of the guest's element. Where the host relaxed to a lower state once the guest was taken out, that state is the reference (host_settled_by_eV). The barrier is the path's top over its start, and the top over the element is the sum of those two. Any settling of the glass along the path counts in its top and end. An element's reference is its crystal, relaxed in each functional: hexagonal close-packed Hf. A rate is (kT/h) exp(−barrier/kT), with that prefactor assumed, for a guest that is already at the start. It ignores the hop back, and so is no rate of diffusion. Neighbours lie within 0.45 Å of the sum of the two covalent radii. Charges and volumes are Bader's, and are null where the program warned of unstable basins at or beside the guest, and for Be, whose charges proved erratic. Moments are Hirshfeld's, and in a host that is otherwise no magnet a small one on the cell alone may be an artefact. atoms_near lists those within 3.6 Å of the guest, by their x, y and z from it in Å. band is at the one k-point, and gives each image's distance of the guest from its start in Å, and its energy in eV. Of the other bands, an unfinished one was usually stopped as too high, so its top is no saddle, and one to no well ends under 0.05 eV below its top. band's_warnings are the program's own codes. estimated_change_at_a_relaxed_volume_eV comes from the pressures and the bulk modulus, and isn't included in any value.", "lab_check": "This missed its check. It rests on three loose measurements of Cu's activation energy, with a mark of 25% on average. The last probably includes the energy of solution, and our mean top over the element is 58% under it. We found no value that we could use for amorphous Ta–N, Ta–Si–N, Ti–Si–N, W–N or a carbide. In 32 scored cases in metallic glasses the same barrier was on average 53% off, and too low in all. So these single hops' barriers and rates shouldn't be taken for those of long-range diffusion. No solution energy was checked.", "known_errors": "Sites differ, so in nitrides and carbides a case's mean solution energy has a standard error of about 0.24 eV (34% of its typical size), and its mean barrier one of 0.23 eV (18%). In other hosts those are 0.16 eV (26%) and 0.18 eV (16%). A missed path leaves a barrier too high, and a missed site leaves a solution energy too high and usually its barrier too low. A settling of the glass that no run exposed counts as binding, and leaves a solution energy too low. The later rounds of the search lowered the first round's top by over 0.1 eV in 161 of 791 voids. In 5% of hops the motion across the top is chiefly the host's, so the barrier of the guest's own step may differ. In 15 cases, a search twice as hard from another seed moved 90 solution energies by a mean of 0.24 eV (31% of their mean size): 22 down and 14 up by over 0.1 eV, and at worst by 2.0. It moved 88 barriers by a mean of 0.29 eV (22% of their mean size): 22 down and 24 up by over 0.1 eV, and at worst by 2.5. It moved those 15 cases' mean barriers by a mean of 0.16 eV (12% of their mean size). Going from the one k-point to the mesh moved 1309 barriers of voids and vacancies by a mean of 0.05 eV (5% of their mean size), and a 3×3×3 mesh then moved 16 voids' barriers by a mean of 0.02 eV (1% of their mean size). VASP's r²SCAN, on the same structures, differed from 23 barriers by a mean of 0.005 eV (0.5% of their mean size). The test of a top's order left 13 voids' barriers unchanged, 12 of them in metallic glasses. Three more, in trial cells of nitrides, gave no comparison, as the repeat found a lower start. No larger cell was tried.", "the_host": {"cells": "3 periodic cells with no surface, chosen from four or five for a low energy and no strong Bragg peak, though so small a cell can be partly ordered or demixed. Learned potentials quenched them from the melt (NEP89, under 1 GPa, at about 600 K/ps; PET-MAD-S 1.6 at about 3000 K/ps), with springs to keep hot anions from pairing. The learned PET-MAD-S 1.6 annealed each briefly and kept whichever of 460 or more local disturbances, swaps of unlike atoms among them, lowered it, and r²SCAN relaxed it to about zero stress. Such a glass can still settle further, and a deposited film can be more porous, less pure or crystalline.", "atoms_in_a_cell": {"N": 36, "Ta": 72}, "in_r²SCAN_without_spin": {"density_g_cm3": 14.87, "one_cell's_rough_bulk_modulus_GPa": 240, "states_at_the_Fermi_level_per_eV_and_atom": 0.42, "mean_Bader_charges_e": {"N": -1.76, "Ta": 0.88}}}, "over_the_voids": {"solution_energy_eV": {"count": 6, "mean": {"r²SCAN": -0.68, "PBEsol": -0.85, "RPBE": -0.49}, "r²SCAN's_range": [-2.61, 1.82], "r²SCAN's_standard_error": 0.69, "methods'_agreement_beyond_0.05_eV": {"on_each_member's_sign": {"agree": 5, "disagree": 1}, "on_each_pair's_order": {"agree": 15, "disagree": 0}}}, "barrier_eV": {"count": 6, "mean": {"r²SCAN": 2.37, "PBEsol": 2.47, "RPBE": 2.15}, "r²SCAN's_range": [1.5, 3.56], "r²SCAN's_standard_error": 0.33, "methods'_agreement_beyond_0.05_eV": {"on_each_member's_sign": {"agree": 6, "disagree": 0}, "on_each_pair's_order": {"agree": 14, "disagree": 0, "too_close_to_tell": 1}}}, "top_over_the_element_eV": {"count": 6, "mean": {"r²SCAN": 1.69, "PBEsol": 1.62, "RPBE": 1.66}, "r²SCAN's_range": [-0.01, 3.46], "r²SCAN's_standard_error": 0.51, "methods'_agreement_beyond_0.05_eV": {"on_each_member's_sign": {"agree": 5, "disagree": 0, "too_close_to_tell": 1}, "on_each_pair's_order": {"agree": 14, "disagree": 1}}}}, "voids": [{"cell": 1, "solution_energy_eV": {"r²SCAN": -1.68, "PBEsol": -1.82, "RPBE": -1.48}, "barrier_eV": {"r²SCAN": 3.09, "PBEsol": 3.47, "RPBE": 2.91}, "top_over_the_element_eV": {"r²SCAN": 1.41, "PBEsol": 1.65, "RPBE": 1.43}, "end_over_start_eV": {"r²SCAN": 2.36, "PBEsol": 2.69, "RPBE": 2.3}, "log10_of_the_hop's_rate_per_s": {"100 °C": {"r²SCAN": -28.8, "PBEsol": -33.9, "RPBE": -26.4, "spread": 7.5}, "400 °C": {"r²SCAN": -10.0, "PBEsol": -12.8, "RPBE": -8.6, "spread": 4.2}}, "in_r²SCAN": {"start's_distance_from_the_void_Å": 1.1, "at_the_start": {"neighbours": {"N": {"count": 4, "shortest_Å": 2.18, "mean_Å": 2.22}, "Ta": {"count": 12, "shortest_Å": 2.89, "mean_Å": 3.26}}, "charge_e": 1.82, "volume_Å³": 12.8, "moment_μB": 0.0, "atoms_near": "N 0.63 0.17 -2.09; N -1.97 0.24 -0.94; N -0.55 2.11 0.32; N -0.84 -1.54 1.51; Ta -2.43 -1.57 -0.02; Ta -0.33 1.81 2.30; Ta 0.88 -1.97 -2.07; Ta 0.69 -0.77 2.83; Ta -1.48 2.28 -1.41; Ta 0.08 -3.10 0.41; N 2.18 2.22 -0.63; Ta 2.84 0.50 -1.56; Ta 2.57 1.50 1.40; Ta -1.50 -0.47 -2.96"}, "host_atoms_displaced_over_1_Å_at_the_start": {"N": 3, "Ta": 1}, "rise_in_the_cell's_pressure_on_insertion_GPa": 2.04, "estimated_change_at_a_relaxed_volume_eV": {"solution_energy": -0.08, "barrier": -0.24}, "at_the_top": {"neighbours": {"N": {"count": 4, "shortest_Å": 2.12, "mean_Å": 2.19}, "Ta": {"count": 12, "shortest_Å": 2.76, "mean_Å": 3.3}}, "charge_e": 1.79, "volume_Å³": 13.3, "moment_μB": 0.0, "atoms_near": "N -1.54 -0.71 -1.27; N 1.27 -0.98 1.51; N -1.62 1.07 1.03; N 1.34 1.51 0.98; Ta 1.80 -0.93 -1.87; Ta 0.91 0.62 2.77; Ta -0.36 2.77 1.15; Ta -0.71 -2.78 -1.13; Ta 1.51 -2.76 0.64; Ta -0.60 -0.60 -3.13; Ta 3.17 0.10 0.86; Ta -3.11 1.11 -0.28; Ta -0.69 3.02 -1.74"}, "moving_most_across_the_top": "N, 2.2 Å from the guest", "at_the_end": {"neighbours": {"N": {"count": 4, "shortest_Å": 2.09, "mean_Å": 2.16}, "Ta": {"count": 11, "shortest_Å": 2.61, "mean_Å": 3.19}}, "charge_e": 1.76, "volume_Å³": 12.5, "moment_μB": 0.0}, "jump_Å": 2.4, "neighbours_left_behind": 8, "other_atoms_that_moved_over_1_Å": ["Ta 1.6", "N 1.1", "N 1.1"], "band": [[0.0, 0.0], [0.4, 0.75], [0.9, 1.49], [1.2, 2.39], [1.3, 3.03], [1.6, 2.88], [1.9, 3.07], [2.0, 3.14], [2.1, 3.18], [2.3, 2.65], [2.4, 2.43]], "other_bands'_tops_eV": ["3.14 (to no well)", "3.14 (to no well)", "9.17 (unfinished)"], "moved_with_spin": false, "rise_in_the_cell's_pressure_from_start_to_top_GPa": 1.99}}, {"cell": 1, "doubts": ["Some of these results are doubtful; see the notes after them."], "solution_energy_eV": {"r²SCAN": 0.04, "PBEsol": -0.24, "RPBE": 0.13}, "barrier_eV": {"r²SCAN": 1.5, "PBEsol": 1.64, "RPBE": 1.43}, "top_over_the_element_eV": {"r²SCAN": 1.55, "PBEsol": 1.39, "RPBE": 1.56}, "end_over_start_eV": {"r²SCAN": 0.23, "PBEsol": 0.51, "RPBE": 0.22}, "log10_of_the_hop's_rate_per_s": {"100 °C": {"r²SCAN": -7.4, "PBEsol": -9.2, "RPBE": -6.4, "spread": 2.8}, "400 °C": {"r²SCAN": 1.9, "PBEsol": 0.9, "RPBE": 2.5, "spread": 1.6}}, "in_r²SCAN": {"start's_distance_from_the_void_Å": 0.2, "at_the_start": {"neighbours": {"N": {"count": 3, "shortest_Å": 2.14, "mean_Å": 2.21}, "Ta": {"count": 11, "shortest_Å": 2.75, "mean_Å": 3.07}}, "charge_e": 1.3, "volume_Å³": 13.7, "moment_μB": 0.0, "atoms_near": "N -0.18 1.29 -1.69; N -0.73 -0.79 1.97; N -1.22 -1.21 -1.46; Ta 1.53 -1.78 1.43; Ta -2.35 -1.41 0.25; Ta -0.87 2.71 -0.31; Ta 2.10 1.37 -1.41; Ta 0.70 0.62 2.75; Ta 0.09 -0.36 -2.92; Ta 2.57 -1.58 -1.12; Ta -2.44 0.50 -2.06; Ta -0.11 -3.03 -1.18; Ta 1.48 2.86 1.07; N 3.08 1.52 0.48; Ta -2.34 0.50 2.66"}, "host_atoms_displaced_over_1_Å_at_the_start": {}, "rise_in_the_cell's_pressure_on_insertion_GPa": 2.24, "estimated_change_at_a_relaxed_volume_eV": {"solution_energy": -0.1, "barrier": -0.08}, "at_the_top": {"neighbours": {"N": {"count": 3, "shortest_Å": 2.18, "mean_Å": 2.22}, "Ta": {"count": 11, "shortest_Å": 2.68, "mean_Å": 3.1}}, "charge_e": 1.3, "volume_Å³": 14.1, "moment_μB": 0.0, "atoms_near": "N -0.05 1.31 -1.75; N -0.87 -0.66 1.90; N -1.15 -1.16 -1.59; Ta -2.30 -1.38 0.11; Ta 2.45 -0.81 0.97; Ta -0.76 2.75 -0.42; Ta 0.77 0.60 2.73; Ta 2.17 1.37 -1.49; Ta 0.17 -0.31 -3.03; Ta -2.33 0.58 -2.15; Ta -0.03 -2.98 -1.29; Ta 1.58 2.81 1.05; N 3.15 1.43 0.46; Ta -2.29 0.59 2.61; Ta 2.78 -1.62 -1.44"}, "moving_most_across_the_top": "Ta, 2.8 Å from the guest", "at_the_end": {"neighbours": {"N": {"count": 2, "shortest_Å": 2.3, "mean_Å": 2.37}, "Ta": {"count": 11, "shortest_Å": 2.79, "mean_Å": 3.1}}, "charge_e": 1.12, "volume_Å³": 15.5, "moment_μB": 0.0}, "jump_Å": 2.41, "neighbours_left_behind": 8, "other_atoms_that_moved_over_1_Å": ["Ta 2.5"], "band": [[0.0, 0.0], [0.1, 0.3], [0.1, 0.95], [0.2, 1.41], [0.2, 1.25], [0.3, 0.84], [0.9, 1.26], [1.6, 1.2], [2.2, 0.91], [2.3, 0.5], [2.4, 0.04]], "other_bands'_tops_eV": ["1.42", "2.03 (unfinished)", "2.38 (unfinished)", "3.35 (unfinished)"], "moved_with_spin": false, "rise_in_the_cell's_pressure_from_start_to_top_GPa": 0.78}, "notes_on_the_results": {"doubts": ["The motion across the top is chiefly that of other atoms, so the barrier of the hopping atom's own step may differ."]}}, {"cell": 2, "solution_energy_eV": {"r²SCAN": 1.82, "PBEsol": 1.74, "RPBE": 1.84}, "barrier_eV": {"r²SCAN": 1.63, "PBEsol": 1.65, "RPBE": 1.44}, "top_over_the_element_eV": {"r²SCAN": 3.46, "PBEsol": 3.39, "RPBE": 3.28}, "end_over_start_eV": {"r²SCAN": -1.17, "PBEsol": -1.16, "RPBE": -1.16}, "log10_of_the_hop's_rate_per_s": {"100 °C": {"r²SCAN": -9.1, "PBEsol": -9.4, "RPBE": -6.5, "spread": 2.9}, "400 °C": {"r²SCAN": 0.9, "PBEsol": 0.8, "RPBE": 2.4, "spread": 1.6}}, "in_r²SCAN": {"start's_distance_from_the_void_Å": 1.5, "at_the_start": {"neighbours": {"N": {"count": 2, "shortest_Å": 2.32, "mean_Å": 2.4}, "Ta": {"count": 12, "shortest_Å": 2.6, "mean_Å": 3.08}}, "charge_e": 0.92, "volume_Å³": 14.4, "moment_μB": 0.0, "atoms_near": "N -0.15 -2.27 -0.47; N -2.27 -0.79 0.63; Ta -2.21 0.40 -1.30; Ta 2.23 -0.30 1.31; Ta -0.64 -2.01 1.76; Ta 1.71 2.35 0.26; Ta 0.06 -1.43 -2.56; Ta 0.53 1.60 -2.41; Ta -2.33 1.02 1.71; Ta 2.69 -0.22 -1.75; Ta 1.84 -2.67 0.04; Ta 0.21 0.90 3.12; N -1.99 -1.60 -2.33; N -1.72 2.38 -2.01; Ta -2.30 -2.69 -0.51"}, "host_atoms_displaced_over_1_Å_at_the_start": {"Ta": 1}, "rise_in_the_cell's_pressure_on_insertion_GPa": 3.6, "estimated_change_at_a_relaxed_volume_eV": {"solution_energy": -0.26, "barrier": -0.2}, "at_the_top": {"neighbours": {"N": {"count": 2, "shortest_Å": 2.29, "mean_Å": 2.4}, "Ta": {"count": 11, "shortest_Å": 2.6, "mean_Å": 3.05}}, "charge_e": 0.98, "volume_Å³": 15.0, "moment_μB": 0.0, "atoms_near": "N -0.14 -2.28 -0.10; N -2.30 -0.57 0.79; Ta -2.27 0.69 -1.08; Ta 2.19 -0.20 1.52; Ta -0.64 -1.85 1.96; Ta 0.52 1.81 -2.32; Ta 1.59 2.57 0.39; Ta 2.59 -0.20 -1.67; N -1.93 -1.41 -2.00; Ta 0.27 1.17 2.92; Ta 1.90 -2.52 0.29; Ta -2.38 1.21 1.91; Ta -0.51 -0.70 -3.27; Ta -2.33 -2.51 -0.26"}, "moving_most_across_the_top": "N, 5.2 Å from the guest", "at_the_end": {"neighbours": {"N": {"count": 3, "shortest_Å": 2.2, "mean_Å": 2.42}, "Ta": {"count": 15, "shortest_Å": 2.8, "mean_Å": 3.29}}, "charge_e": 1.37, "volume_Å³": 14.2, "moment_μB": 0.0}, "jump_Å": 2.82, "neighbours_left_behind": 5, "other_atoms_that_moved_over_1_Å": ["N 2.8", "Ta 2.7", "N 1.7", "Ta 1.7", "Ta 1.1"], "band": [[0.0, 0.0], [0.1, 0.34], [0.3, 1.68], [0.8, 1.24], [1.9, 1.15], [2.6, -0.72], [2.6, -0.13], [2.8, 0.05], [2.8, -0.44], [2.8, -0.79], [2.8, -1.14]], "other_bands'_tops_eV": ["2.10 (unfinished)", "2.68 (unfinished)", "2.84 (unfinished)", "2.99 (unfinished)"], "moved_with_spin": false, "rise_in_the_cell's_pressure_from_start_to_top_GPa": 1.22}}, {"cell": 2, "took_the_site_of_a_host_atom": "N", "solution_energy_eV": {"r²SCAN": 0.39, "PBEsol": 0.07, "RPBE": 0.54}, "barrier_eV": {"r²SCAN": 2.42, "PBEsol": 2.39, "RPBE": 2.2}, "top_over_the_element_eV": {"r²SCAN": 2.81, "PBEsol": 2.46, "RPBE": 2.75}, "end_over_start_eV": {"r²SCAN": 2.27, "PBEsol": 2.17, "RPBE": 1.96}, "log10_of_the_hop's_rate_per_s": {"100 °C": {"r²SCAN": -19.8, "PBEsol": -19.3, "RPBE": -16.9, "spread": 2.9}, "400 °C": {"r²SCAN": -5.0, "PBEsol": -4.7, "RPBE": -3.4, "spread": 1.6}}, "host_settled_by_eV": {"r²SCAN": 0.27}, "in_r²SCAN": {"start's_distance_from_the_void_Å": 1.9, "at_the_start": {"neighbours": {"N": {"count": 4, "shortest_Å": 2.19, "mean_Å": 2.27}, "Ta": {"count": 11, "shortest_Å": 2.75, "mean_Å": 3.17}}, "charge_e": 1.49, "volume_Å³": 13.3, "moment_μB": 0.0, "atoms_near": "N -0.28 1.58 -1.49; N -0.80 -0.57 2.01; N -2.03 -1.03 -0.34; N 2.09 0.78 0.65; Ta -1.05 2.53 0.28; Ta 1.33 -0.66 2.33; Ta -1.12 -2.46 0.89; Ta -2.62 0.29 1.23; Ta -0.14 0.06 -2.93; Ta 1.99 1.64 -1.51; Ta 2.99 -0.66 -0.45; N -0.13 -3.01 -1.09; Ta 1.58 2.49 1.69; Ta -0.65 1.36 3.21; N 0.95 3.43 -0.08"}, "host_atoms_displaced_over_1_Å_at_the_start": {"N": 3}, "rise_in_the_cell's_pressure_on_insertion_GPa": 1.73, "estimated_change_at_a_relaxed_volume_eV": {"solution_energy": -0.14, "barrier": -0.12}, "at_the_top": {"neighbours": {"N": {"count": 2, "shortest_Å": 2.12, "mean_Å": 2.21}, "Ta": {"count": 11, "shortest_Å": 2.68, "mean_Å": 3.06}}, "charge_e": 0.97, "volume_Å³": 14.8, "moment_μB": 0.0, "atoms_near": "N -1.16 -1.76 -0.21; N 1.33 -1.39 -1.27; Ta 2.44 0.88 0.67; Ta 0.70 -2.52 0.60; Ta -1.35 1.46 -1.87; Ta -0.33 -1.50 -2.41; Ta -2.07 -0.90 1.82; Ta 0.18 1.10 2.77; Ta 0.70 2.90 -0.39; Ta 1.69 0.62 -2.45; Ta -2.96 -1.06 -1.00; N 1.57 2.51 1.56; N -3.29 0.27 0.66; N -1.39 3.14 -0.63; N -1.99 -0.43 -2.91; Ta 3.25 -1.39 -0.63"}, "moving_most_across_the_top": "N, 2.3 Å from the guest", "at_the_end": {"neighbours": {"N": {"count": 2, "shortest_Å": 2.08, "mean_Å": 2.28}, "Ta": {"count": 12, "shortest_Å": 2.61, "mean_Å": 3.11}}, "charge_e": 1.07, "volume_Å³": 14.8, "moment_μB": 0.0}, "jump_Å": 2.34, "neighbours_left_behind": 9, "other_atoms_that_moved_over_1_Å": ["N 1.2"], "band": [[0.0, 0.0], [0.3, 0.15], [0.8, 0.21], [1.1, 0.23], [1.2, 0.26], [1.3, 0.48], [1.7, 1.63], [2.0, 2.41], [2.2, 2.31], [2.3, 2.13], [2.3, 2.08]], "other_bands'_tops_eV": ["2.41", "2.54", "2.79", "6.61 (unfinished)"], "moved_with_spin": false, "rise_in_the_cell's_pressure_from_start_to_top_GPa": 0.87}}, {"cell": 3, "doubts": ["Some of these results are doubtful; see the notes after them."], "solution_energy_eV": {"r²SCAN": -2.03, "PBEsol": -2.17, "RPBE": -1.73}, "barrier_eV": {"r²SCAN": 2.01, "PBEsol": 2.01, "RPBE": 1.72}, "top_over_the_element_eV": {"r²SCAN": -0.01, "PBEsol": -0.16, "RPBE": -0.01}, "end_over_start_eV": {"r²SCAN": 1.48, "PBEsol": 1.49, "RPBE": 1.21}, "log10_of_the_hop's_rate_per_s": {"100 °C": {"r²SCAN": -14.3, "PBEsol": -14.3, "RPBE": -10.4, "spread": 3.9}, "400 °C": {"r²SCAN": -1.9, "PBEsol": -1.9, "RPBE": 0.3, "spread": 2.2}}, "host_settled_by_eV": {"r²SCAN": 1.31}, "in_r²SCAN": {"start's_distance_from_the_void_Å": 0.2, "at_the_start": {"neighbours": {"N": {"count": 3, "shortest_Å": 2.09, "mean_Å": 2.14}, "Ta": {"count": 11, "shortest_Å": 2.79, "mean_Å": 3.05}}, "charge_e": 1.41, "volume_Å³": 13.0, "moment_μB": 0.0, "atoms_near": "N 1.51 -0.88 1.16; N 1.44 1.27 -0.98; N -1.57 1.25 -0.80; Ta -0.84 -2.41 -1.12; Ta -1.54 2.06 1.14; Ta 1.17 -0.26 -2.73; Ta 2.96 0.42 0.13; Ta 0.28 0.00 2.98; Ta 0.09 -2.46 1.75; Ta -1.90 -0.09 -2.35; Ta -0.10 2.28 -2.00; N 0.33 2.25 2.06; Ta -2.62 -1.31 1.07; Ta 2.19 -2.39 -0.46; N 1.00 -2.50 -2.23; Ta 1.53 3.21 0.16; N -3.29 0.65 1.26"}, "host_atoms_displaced_over_1_Å_at_the_start": {"N": 1}, "rise_in_the_cell's_pressure_on_insertion_GPa": 1.65, "estimated_change_at_a_relaxed_volume_eV": {"solution_energy": -0.09, "barrier": -0.12}, "at_the_top": {"neighbours": {"N": {"count": 3, "shortest_Å": 2.08, "mean_Å": 2.36}, "Ta": {"count": 9, "shortest_Å": 2.64, "mean_Å": 3.13}}, "charge_e": 1.32, "volume_Å³": 14.9, "moment_μB": 0.0, "atoms_near": "N -0.25 1.52 -1.40; N -1.61 1.18 0.83; Ta -0.02 2.58 0.56; Ta 0.29 -2.18 -1.66; N 2.70 -0.64 0.52; Ta 1.41 -2.19 1.27; Ta -2.10 -1.95 0.83; Ta 1.74 0.30 2.42; Ta -0.56 0.18 -3.00; Ta -1.42 0.79 2.80; N -3.32 -0.70 -0.23; N 2.75 1.55 -1.50; N 1.76 2.62 1.55; N -1.53 -3.04 -0.93"}, "moving_most_across_the_top": "the guest", "at_the_end": {"neighbours": {"N": {"count": 3, "shortest_Å": 2.01, "mean_Å": 2.12}, "Ta": {"count": 11, "shortest_Å": 2.7, "mean_Å": 3.21}}, "charge_e": 1.56, "volume_Å³": 13.7, "moment_μB": 0.0}, "jump_Å": 2.32, "neighbours_left_behind": 7, "other_atoms_that_moved_over_1_Å": ["Ta 1.5"], "band": [[0.0, 0.0], [0.0, 0.35], [0.1, 0.56], [0.2, 0.45], [0.2, 0.37], [0.1, 0.57], [0.2, 0.8], [0.8, 1.68], [1.5, 2.12], [1.9, 1.95], [2.3, 1.63]], "other_bands'_tops_eV": ["2.53", "5.02 (unfinished)", "6.32 (unfinished)"], "moved_with_spin": false, "rise_in_the_cell's_pressure_from_start_to_top_GPa": 1.08}, "notes_on_the_results": {"doubts": ["The host settled by 1.3 eV around this guest, so its cell is no longer quite the one that other guests met."]}}, {"cell": 3, "took_the_site_of_a_host_atom": "Ta", "doubts": ["Some of these results are doubtful; see the notes after them."], "solution_energy_eV": {"r²SCAN": -2.61, "PBEsol": -2.65, "RPBE": -2.23}, "barrier_eV": {"r²SCAN": 3.56, "PBEsol": 3.64, "RPBE": 3.19}, "top_over_the_element_eV": {"r²SCAN": 0.94, "PBEsol": 0.99, "RPBE": 0.95}, "end_over_start_eV": {"r²SCAN": 3.4, "PBEsol": 3.46, "RPBE": 3.0}, "log10_of_the_hop's_rate_per_s": {"100 °C": {"r²SCAN": -35.1, "PBEsol": -36.3, "RPBE": -30.1, "spread": 6.2}, "400 °C": {"r²SCAN": -13.5, "PBEsol": -14.1, "RPBE": -10.7, "spread": 3.4}}, "host_settled_by_eV": {"r²SCAN": 0.8}, "in_r²SCAN": {"start's_distance_from_the_void_Å": 2.5, "at_the_start": {"neighbours": {"N": {"count": 4, "shortest_Å": 2.12, "mean_Å": 2.31}, "Ta": {"count": 12, "shortest_Å": 3.0, "mean_Å": 3.29}}, "charge_e": 1.83, "volume_Å³": 13.3, "moment_μB": 0.0, "atoms_near": "N -1.99 -0.42 -0.60; N -0.80 2.04 0.21; N 0.72 -1.86 1.30; N -0.12 -2.01 -1.53; Ta -0.34 1.85 2.33; Ta 1.77 -1.14 -2.14; Ta 2.70 -1.24 0.71; Ta 2.62 1.23 -1.05; Ta -1.58 -0.79 -2.65; Ta -2.36 1.71 -1.36; Ta 0.31 -0.78 3.11; Ta 1.00 3.28 -0.01; Ta 0.93 -3.31 -0.23; N -1.68 -1.45 2.63"}, "host_atoms_displaced_over_1_Å_at_the_start": {"N": 2, "Ta": 1}, "rise_in_the_cell's_pressure_on_insertion_GPa": 1.0, "estimated_change_at_a_relaxed_volume_eV": {"solution_energy": -0.08, "barrier": -0.27}, "at_the_top": {"neighbours": {"N": {"count": 5, "shortest_Å": 2.0, "mean_Å": 2.29}, "Ta": {"count": 11, "shortest_Å": 2.71, "mean_Å": 3.27}}, "charge_e": 1.88, "volume_Å³": 13.1, "moment_μB": 0.0, "atoms_near": "N -0.45 -0.11 -1.94; N -0.41 1.46 1.54; N 0.03 -1.55 1.61; N 1.05 1.96 -0.58; Ta 1.79 1.50 1.38; N -2.54 -0.40 0.97; Ta -1.20 -0.06 2.65; Ta -2.38 -0.82 -1.52; Ta -1.73 -2.39 0.76; Ta -1.22 1.67 -2.45; Ta 2.13 -1.12 2.21; Ta -2.76 1.69 0.44; Ta -0.33 3.27 0.27; N 2.46 -2.27 0.46"}, "moving_most_across_the_top": "N, 2.7 Å from the guest", "at_the_end": {"neighbours": {"N": {"count": 5, "shortest_Å": 2.01, "mean_Å": 2.2}, "Ta": {"count": 11, "shortest_Å": 2.76, "mean_Å": 3.28}}, "charge_e": 1.97, "volume_Å³": 12.4, "moment_μB": 0.0}, "jump_Å": 2.06, "neighbours_left_behind": 9, "other_atoms_that_moved_over_1_Å": ["N 1.0"], "band": [[0.0, 0.0], [0.1, 0.1], [0.8, 0.99], [1.1, 1.84], [1.6, 3.23], [2.0, 3.51], [2.1, 3.34]], "other_bands'_tops_eV": ["4.48", "3.68 (to no well)"], "moved_with_spin": false, "rise_in_the_cell's_pressure_from_start_to_top_GPa": 1.93}, "notes_on_the_results": {"doubts": ["The host settled by 0.8 eV around this guest, so its cell is no longer quite the one that other guests met."]}}], "run_times": ["a search for paths on the learned potential PET-MAD-S 1.6 (109 atoms): 3,847 s on 16 vCPUs (Intel Xeon).", "r²SCAN relaxations and elastic bands in our DFT code, for a guest in a void, 12 runs (109 atoms): 38 to 101 s each on one H200.", "searches for saddles and their ends with a learned potential, and not DFT, 7 runs (109 atoms): 13 to 103 s each on one shared H100.", "searches for lower electronic states, and single points in r²SCAN, PBEsol and RPBE, in our DFT code, 8 runs (108 to 109 atoms): 56 to 200 s each on one H100.", "r²SCAN relaxations and elastic bands in our DFT code, for a guest in a void, 3 runs (109 atoms): 61 to 123 s each on one H100.", "a search for paths on the learned potential PET-MAD-S 1.6 (109 atoms): 1,663 s on 4 vCPUs (Intel Xeon).", "searches for lower electronic states, and single points in r²SCAN, PBEsol and RPBE, in our DFT code, 2 runs (108 atoms): 1,304 to 1,402 s each on 16 vCPUs (AMD EPYC).", "r²SCAN relaxation of an element's crystal in our DFT code (2 atoms): 15 s on 8 vCPUs (AMD EPYC).", "PBEsol relaxation of an element's crystal in our DFT code (2 atoms): 10 s on 8 vCPUs (AMD EPYC).", "RPBE relaxation of an element's crystal in our DFT code (2 atoms): 11 s on 8 vCPUs (AMD EPYC).", "searches for lower electronic states, and single points in r²SCAN, PBEsol and RPBE, in our DFT code, 2 runs (108 atoms): 59 to 64 s each on one H200."]}